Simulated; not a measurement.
{"film": "Mo", "face": "Mo(321)", "precursor": "MoO2I2", "co_reactants": ["Si2H6"], "about": "A calculated cycle of thermal atomic layer deposition (ALD), in growth on one face of the film itself, so it says nothing of nucleation on another material. Its values are calculated, and use a measurement only where they say so. The precursor and the process may never have been tried, and volatility wasn't calculated. * marks an adsorbed species, (g) a gas and (s) a solid. Formulas show which atoms are joined, and no multiple bonds.", "caveat": "In rev-vdW-DF2's tests of this slab with Cl, CO and an adatom, a finer k-mesh than the energies' moved an energy of adsorption by up to 0.02 eV (0.9%), a wider cell (where the site was the same) by 0.010 eV (0.5%), and more held layers by 0.007 eV (0.4%), where the percentages are of those energies' mean size.", "series": ["Thermal ALD on Mo(321) with Si2H6, in which the metal's precursor changes", "Thermal ALD on Mo(321) from MoO2I2, in which the co-reactant changes", "Thermal ALD from MoO2I2 and Si2H6, in which the film or its face changes"], "conditions": "MoO2I2 at 10 Pa for 2 s, then Si2H6 at 100 Pa for 10 s, each followed by 5 s in vacuum.", "method": {"slab": "The slab was cut from the crystal at rev-vdW-DF2's lattice (a = 3.149 Å), and is 8.2 Å thick, with its lowest 45% of atoms held. It has narrow (110) terraces, between close-packed steps.", "dft": "Plane-wave PAW DFT in our DFT code. Each adsorbed fragment and each step was calculated alone on a slab about 11 to 14 Å wide. Learned potentials proposed poses and paths, and rev-vdW-DF2 gave the structures and the adsorbates' harmonic vibrations. r²SCAN+rVV10, optB88-vdW and RPBE are single points on those. optB88-vdW is close kin to rev-vdW-DF2, so their agreement shows little. RPBE has no dispersion, and can leave a molecule unbound on those structures, which acts as a false barrier to its landing, so its kinetics means little for bulky precursors.", "network": "The steps were listed by rule: the loss of each ligand, the scissions of small fragments, chosen transfers of H and of ligands, and the ways to volatile products. A step outside that list may be faster. A metal complex or silane that any of our cycles doses is taken only in the pose in which it lands, even where a step makes it on the face. Some have a form that is lower by 0.2 to about 2 eV, so such a step can be far too slow.", "rates": "Harmonic transition-state theory, on the adsorbates' own modes less a saddle's lowest, with those under 50 cm⁻¹ raised to that, and ideal gases with their full entropy. There's no tunnelling, and equivalent paths count once. Diffusion and a molecule's landing in its adsorbed state are assumed to have no barrier. An atom joins or leaves a solid, with no barrier, as a bare adatom. On a flat face a lone one usually lies well above the solid, so the last ligand may leave more easily at a real step or island. A metal atom can also do so with one of the face's O, as at a kink, and in a further run with one halogen. Either can give etching, which may or may not be real. Where DFT's layers of a compound film's own elements, or of Al or Zn, gather into islands, atoms also pass straight between those and the solids, which can speed etching as well as growth, though a step's values are a lone adatom's. Other atoms first have to leave theirs.", "simulation": "Our own mean-field rate equations, with 15 sites a nm² and nothing fitted to measurements, ran from the clean face for up to 100 cycles. Residues can go on building up for thousands, so even a growth that isn't marked as still changing may later fall, or stop. By-products never return, one with a metal, Si or B but no C or H leaves no faster than its vapour pressure in that functional allows (where it isn't also a reactant, and the calculated solids and 100 Pa of O2 can make it up; RPBE's is often many powers of ten above the others', and can give false etching), and the face keeps its structure. In a cycle, residues stay on top and block the face, and a solid that their chemical potentials favour is only noted. The precursor was also run by itself, on the steps that all its cycles on this face share, and once more with its metal's carbides, nitrides, oxides and phosphides free to grow and one atomic layer of the film within reach. Any carbon of its own can also become graphite, with no barrier, in a third such run, and in no other. In those three its own O, and its N except on a nitride, are crowded as its other fragments are. No other solid has a surface of its own, so the model can miss the growth of an oxide that ends a real window. The cycles ended sooner only where they repeated exactly, or were very slow to integrate. Any others are marked as still changing if their deposit varied by over 5% plus 0.005 atoms a nm² in the last 30, unless they swing. A swing's mean can depend on the time steps. Si or B that nothing takes up stays adsorbed, so its dose limits itself by assumption. Bare foreign adatoms that are under 1e-20 a site name no solid, unless the face also holds islands of them, or bare carbon chains. A gas whose solids weren't calculated is assumed to have another halide's vapour pressure: MoOI4 takes MoOBr4's. In rev-vdW-DF2 at 300 °C, 37 pairs of one metal's like chlorides, bromides and iodides, of which at least one was under 100 Pa, differed by a mean 0.8 powers of ten (6% of the free energy of vaporisation), and Mo's and Rh's fluorides by up to 4.", "crowding": "A fragment's binding weakens as in DFT's layers of it, or of one with the same two or more atoms other than H, and steeply beyond the densest, which a small cell can make too sharp for a large ligand. Any other, and NH3, is raised by the layer's spreading pressure times its van der Waals footprint, and if it's volatile by at most its binding. Any attraction in DFT's layers is left out, unless single atoms gather into islands. A gas with a calculated vapour pressure counts as volatile above 1e-4 Pa, a sharp switch that can itself start or stop the growth. Only this cycle's own layers lend their curves, so another cycle on this face may crowd the same fragment differently. A molecule that may lie on top of the layer takes almost no room, so one that evaporates slowly can pile up past a layer. A metal complex's saddle is raised as its reactants are, and any other by the mean of its two sides. There are no hydrogen bonds between unlike species, so NH3 and H2O are hindered too much. In 5678 of our rev-vdW-DF2 calculations of a fragment or a saddle in a layer of another, made after this rule was chosen, the mean rise was 0.52 eV, and 0.80 eV by this rule, whose mean error was 0.50 eV (77% of the rises' mean size). 40% of those layers were of O, CO, Cl or F, and 75% on pure metals. A full layer can jam, since a step's products need their whole size in it, which can give a false lack of growth. Growth can be very sensitive to those sizes: making one residue 7% smaller cut one cycle's a hundredfold, and giving fragments that differ only in H their own sizes, in place of one, moved some onsets by over 200 K, in several functionals alike. The model also assumes that H crowds only H, that bare metal atoms crowd only each other, that a co-reactant's own O, N, halogen, Si, B, Al or Zn species crowd only each other (but for O beside a halide or oxide precursor), and that all the rest crowd each other. In DFT's layers those groups do crowd each other. The assumption stands in for a real layer's defects and for reactions on top of it, so the groups' amounts can add up to more than a real face holds. One further run has a single group."}, "checks_against_measurements": ["This model missed our pass mark against published processes (70% of each outcome right, and temperatures within 50 K, better than guessing their median and 75% in order). So did an earlier version, whose cases guided its changes. It ran at its own doses, on flat faces, and is fitted to no case, but wasn't built blind to any. Growth counted, self-limited or not, at any temperature that the paper tried, unless one foreign solid stayed favoured. The figures are rev-vdW-DF2's. Its new cases are too few for a pass. Of 6 processes that grew the metal, it grew it in 3, but all of those are just old cases with one more dose. In 6 that grew an oxide or a nitride, it grew no metal, but nothing else either. For 7 precursors, its temperatures of decomposition were a mean 219 K from the published ones (42% of the absolute temperature; +162 K with its sign), or 120 K (23%; +40 K) if their carbon can become graphite, against 85 K for guessing their median. Many of the published ones are only upper bounds, and one is disputed. On the old cases, which are no test of the changes, it grew the metal in 19 of the 24 that did (RPBE in 4, and rev-vdW-DF2 in 2 if every adsorbate crowds every other), and wrongly in 3 of the 11 that didn't. It was off by 78 K (16%; +58 K) in 18 lowest reported temperatures of growth, against 47 K for guessing, and by 267 K (50%; +255 K) in 8 of decomposition, or 126 K (24%; +37 K) with graphite, against 86 K. Temperatures outside 50 to 650 °C count as those ends, and without graphite 9 of the 15 precursors didn't decompose below 650 °C. Most of the processes that grew the metal burn the ligands of Ru, Rh or Ir, and none confirms the model's growth from a chloride, or of a silicide or an aluminide.", "Against the tabulated enthalpies of 26 whole reactions of 12 precursors (halides, carbonyls and RuO₄), for each molecule of precursor, the mean absolute error was 1.57 eV (47% of the mean size) in rev-vdW-DF2, 1.59 (47%) in r²SCAN+rVV10, 1.94 (57%) in optB88-vdW and 1.76 (52%) in RPBE. Every one was too far uphill in every method, so the methods' spread doesn't show this error. VASP repeated three of them in all but RPBE, and was a further 0.05 to 0.36 eV uphill (2% to 13% of the error). In rev-vdW-DF2, 93 differences between them of over 0.3 eV (5.1 on average) were 15% off, and 95% had the right sign. So rev-vdW-DF2 missed our pass mark (0.5 eV and 15%). For 3 that burn two precursors' ligands, the mean absolute error was 5.53 eV (8.9% of the mean size) in rev-vdW-DF2, 4.46 (7.1%) in r²SCAN+rVV10, 5.67 (9.1%) in optB88-vdW and 4.88 (7.8%) in RPBE. So rev-vdW-DF2 missed our pass mark (the same).", "Against 15 barriers of small molecules on Ru, Rh, Ir and NiAl, derived from measurements (three are those of functionals that match molecular beams, one of them RPBE), the mean absolute error was 0.41 eV (46% of the mean size) in rev-vdW-DF2, 0.50 (55%) in r²SCAN+rVV10, 0.35 (39%) in optB88-vdW and 0.16 (18%) in RPBE. On average rev-vdW-DF2 put the 7 from the gas 0.56 eV (77%) too low, the 5 splittings on the surface 0.29 eV (31%) too low and the 3 recombinations 0.28 eV (22%) too high. In rev-vdW-DF2, 29 differences between them of over 0.2 eV (0.87 on average) were 58% off, and 86% had the right sign. So rev-vdW-DF2 missed our pass mark (0.2 eV and 25%, with differences under 50% off and 85% right in sign). RPBE met it. Trends between faces are barely tested. No measured case had a halogen, a precursor or a large ligand, or was on Mo or a silicide.", "Against 9 binding energies of H, O and small molecules on Ru, Rh and Ir, derived from measurements, the mean absolute error was 0.33 eV (29% of the mean size) in rev-vdW-DF2, 0.49 (43%) in r²SCAN+rVV10, 0.33 (29%) in optB88-vdW and 0.29 (25%) in RPBE. In rev-vdW-DF2, all of them were too strong. RPBE's error is mostly that of NH₃ and two alkanes, which it binds too weakly or not at all. In rev-vdW-DF2, 7 differences between them of over 0.2 eV (0.61 on average) were 25% off, and 100% had the right sign. So rev-vdW-DF2 missed our pass mark (0.2 eV and 25%, with differences under 50% off and 85% right in sign). Trends between faces are barely tested. No measured case had a halogen, a precursor or a large ligand, or was on Mo or a compound."], "this_network": {"fragments": 49, "steps": {"with a saddle": 48, "with no saddle on their lowest proposed path": 11, "with an estimated top": 6, "dropped, since a fragment of theirs falls apart by itself": 10, "left out for want of a value": 1}, "layers": 7, "left_out": ["SiI* + H* → HI* + Si*"]}, "how_steps_are_given": "Each functional's list is the reaction energy and the barrier (electronic, in eV), and log10 of the rate constant per second at 200, 300 and 400 °C. All are for the bare face, and count from reactants that lie apart, so crowding changes them. A rate is the constant times each reactant's coverage, and a landing's is for one site at its dose's pressure. The bonds and the prefactor are rev-vdW-DF2's, and the prefactor goes with the electronic barrier at 300 °C. The lists of fastest steps rank only scissions, chosen transfers and desorption, and not additions or most other reverse steps, which may be faster.", "cycle": {"simulation": "rev-vdW-DF2's at 575 °C", "outcome": "self-limited growth, with solid SiO2 favoured", "its last cycle's balance for each Mo atom, to two figures, without traces but with side reactions, which an endless supply of gas can make huge": "1.2 MoO2I2(g) + 1.3 Si2H6(g) → Mo(s) + 0.25 MoOI2(g) + 0.39 SiI2(g) + 2.2 SiO(g) + 4 H2(g) + 0.068 I2(g) + 1.1 I(g)", "doubt": "For its gases to leave at 575 °C, the model's crowding has to weaken their binding: SiO's by at least 1.5 eV, I's by at least 1.2 eV, SiI2's by at least 3.9 eV and MoOI2's by at least 4.1 eV. On a real face they may stay, or react in another way.", "route": "One closed route along that cycle's net flows, for one unit of Mo. Others run beside it, so its net reaction needn't be the balance.", "net": {"reaction": "MoO2I2(g) + Si2H6(g) → Mo(s) + 2 SiO(g) + 3 H2(g) + 2 I(g)", "electronic energy, and free energy at 200, 300 and 400 °C with each gas at 1 bar, in eV": {"rev-vdW-DF2": [5.33, 2.42, 1.85, 1.28], "r²SCAN+rVV10": [5.98, 3.07, 2.5, 1.93], "optB88-vdW": [5.39, 2.48, 1.91, 1.34], "RPBE": [5.49, 2.58, 2.0, 1.43]}, "agreement": "The functionals agree on the sign at 300 °C, where they differ by up to 0.65 eV, or 31% of its mean size.", "by_other_methods": {"about": "Enthalpy at 298 K, partly from measurement. The gases and the solid's free atoms are in each method, in Gaussians, with rev-vdW-DF2's vibrations. The atoms condense by their elements' measured enthalpies of sublimation (CRC Handbook, 2000), and a compound forms from its elements in rev-vdW-DF2. It has no spin–orbit coupling, whose lowering of a heavy atom would put deposition further downhill. No rate or simulation uses it. Against the tabulated enthalpies of 12 reductions of gaseous halides and oxides by H₂, the mean absolute error was 0.46 eV (20% of the mean size) in ωB97M-V, 0.55 (23%) in ωB97M(2) and 0.35 (15%) in CCSD(T). So ωB97M-V missed our pass mark (0.5 eV and 15%). On the 26 reactions by which the slabs' methods were checked, the mean absolute error was 0.72 eV (21% of the mean size) in ωB97M-V, 0.85 (25%) in ωB97M(2) and 0.32 (9.4%) in CCSD(T). On the 3 that burn ligands, the mean absolute error was 1.68 eV (2.7% of the mean size) in ωB97M-V, 1.68 (2.7%) in ωB97M(2) and 0.32 (2.1%) in CCSD(T) (on the 1 that gave a value). No scored case had Rh or Ir.", "enthalpy_at_25_°C_eV": {"CCSD(T)": 4.07, "ωB97M-V": 3.21, "ωB97M(2)": 4.49}}}, "doses": [{"dose": "MoO2I2", "sum": "MoO2I2(g) → Mo(s) + 2 I(g) + 2 O*", "steps": [{"step": "MoO2I2(g) → MoO2I2*", "rev-vdW-DF2": [-7.06, 0.0, 3.6, 3.6, 3.5], "r²SCAN+rVV10": [-7.81, 0.0, 3.6, 3.6, 3.5], "optB88-vdW": [-6.9, 0.0, 3.6, 3.6, 3.5], "RPBE": [-4.81, 0.0, 3.6, 3.6, 3.5]}, {"step": "MoO2I2* → MoO2I* + I*, with no saddle by assumption", "note": "Many starts of MoO2I2* fell apart as they relaxed on the learned potential PET-MAD, so the simulation lets it split and rejoin with no saddle, beside any path that has one. DFT didn't test that.", "reaction_energy_eV": {"rev-vdW-DF2": -0.19, "r²SCAN+rVV10": -0.22, "optB88-vdW": -0.2, "RPBE": -0.24}}, {"step": "MoO2I* → MoO2* + I*", "rev-vdW-DF2": [-0.94, 0.13, 10.8, 11.1, 11.2], "r²SCAN+rVV10": [-0.99, 0.1, 11.1, 11.3, 11.4], "optB88-vdW": [-0.94, 0.13, 10.8, 11.1, 11.2], "RPBE": [-1.11, 0.1, 11.2, 11.3, 11.5], "bonds_at_the_saddle": "Mo–I 3.26 Å", "log10_prefactor": 12.2}, {"step": "MoO2* → MoO* + O*", "rev-vdW-DF2": [0.12, 0.96, 3.1, 4.9, 6.2], "r²SCAN+rVV10": [0.07, 0.96, 3.2, 4.9, 6.2], "optB88-vdW": [0.12, 0.91, 3.6, 5.3, 6.5], "RPBE": [0.03, 0.9, 3.7, 5.4, 6.6], "bonds_at_the_saddle": "Mo–O 2.34 Å", "log10_prefactor": 13.3}, {"step": "MoO* → Mo(s) + O*, as at a kink, with no saddle by assumption", "reaction_energy_eV": {"rev-vdW-DF2": -0.34, "r²SCAN+rVV10": -0.37, "optB88-vdW": -0.3, "RPBE": -0.28}}, {"step": "I* → I(g)", "times": "2", "rev-vdW-DF2": [3.8, 3.8, -26.0, -19.0, -14.1], "r²SCAN+rVV10": [4.01, 4.01, -28.3, -20.9, -15.8], "optB88-vdW": [3.75, 3.75, -25.5, -18.6, -13.8], "RPBE": [3.23, 3.23, -19.9, -14.0, -9.9], "log10_prefactor": 14.4}]}, {"dose": "Si2H6", "sum": "Si2H6(g) + 2 O* → 2 SiO(g) + 3 H2(g)", "steps": [{"step": "Si2H6(g) → Si2H6*", "rev-vdW-DF2": [-2.76, 0.0, 5.0, 5.0, 4.9], "r²SCAN+rVV10": [-3.17, 0.0, 5.0, 5.0, 4.9], "optB88-vdW": [-2.53, 0.0, 5.0, 5.0, 4.9], "RPBE": [-1.87, 0.0, 5.0, 5.0, 4.9]}, {"step": "Si2H6* → SiHSiH* + 4 H*, with no saddle by assumption", "note": "Many starts of Si2H6* fell apart as they relaxed on the learned potential PET-MAD, so the simulation lets it split and rejoin with no saddle, beside any path that has one. DFT didn't test that.", "reaction_energy_eV": {"rev-vdW-DF2": -3.93, "r²SCAN+rVV10": -4.36, "optB88-vdW": -3.76, "RPBE": -3.82}}, {"step": "SiHSiH* → 2 SiH*", "rev-vdW-DF2": [-0.26, 0.44, 8.2, 9.1, 9.7], "r²SCAN+rVV10": [-0.28, 0.53, 7.2, 8.2, 9.0], "optB88-vdW": [-0.25, 0.37, 8.9, 9.6, 10.1], "RPBE": [-0.16, 0.47, 7.8, 8.7, 9.4], "bonds_at_the_saddle": "Si–Si 4.04 Å", "log10_prefactor": 12.9}, {"step": "SiH* → Si* + H*", "times": "2", "rev-vdW-DF2": [-0.68, 0.03, 12.9, 12.9, 12.9], "r²SCAN+rVV10": [-0.74, 0.04, 12.7, 12.8, 12.8], "optB88-vdW": [-0.7, 0.03, 12.8, 12.9, 12.9], "RPBE": [-0.71, 0.03, 12.9, 12.9, 13.0], "bonds_at_the_saddle": "Si–H 1.81 Å", "log10_prefactor": 13.2}, {"step": "Si* + O* → SiO*", "times": "2", "rev-vdW-DF2": [0.45, 0.86, 3.9, 5.5, 6.6], "r²SCAN+rVV10": [0.49, 1.01, 2.3, 4.2, 5.5], "optB88-vdW": [0.43, 0.85, 4.0, 5.6, 6.7], "RPBE": [0.41, 0.81, 4.4, 5.9, 7.0], "bonds_at_the_saddle": "O–Si 2.39 Å", "log10_prefactor": 13.1}, {"step": "SiO* → SiO(g)", "times": "2", "rev-vdW-DF2": [4.48, 4.48, -30.4, -22.2, -16.5], "r²SCAN+rVV10": [5.09, 5.09, -36.9, -27.6, -21.1], "optB88-vdW": [4.32, 4.32, -28.7, -20.8, -15.3], "RPBE": [3.88, 3.88, -24.0, -16.9, -12.0], "log10_prefactor": 17.2}, {"step": "2 H* → H2*", "times": "3", "rev-vdW-DF2": [1.09, 1.13, 1.6, 3.8, 5.3], "r²SCAN+rVV10": [1.22, 1.23, 0.1, 2.6, 4.3], "optB88-vdW": [1.1, 1.15, 1.4, 3.6, 5.1], "RPBE": [1.1, 1.13, 1.5, 3.7, 5.2], "bonds_at_the_saddle": "H–H 1.11 Å", "log10_prefactor": 13.7}, {"step": "H2* → H2(g)", "times": "3", "rev-vdW-DF2": [0.44, 0.44, 10.3, 11.0, 11.5], "r²SCAN+rVV10": [0.57, 0.57, 8.9, 9.9, 10.5], "optB88-vdW": [0.41, 0.41, 10.6, 11.3, 11.8], "RPBE": [0.27, 0.27, 12.1, 12.5, 12.8], "log10_prefactor": 14.9}]}]}, "competing_reactions": {"fastest_steps_of_each_reactant_and_ligand": {"MoO2I2*": [{"step": "MoO2I2* → MoO2I* + I*, with no saddle by assumption", "values": "as above"}, {"step": "MoO2I2* → MoO2I* + I*", "rev-vdW-DF2": [-0.19, 0.19, 10.7, 11.1, 11.3], "r²SCAN+rVV10": [-0.22, 0.18, 10.9, 11.2, 11.4], "optB88-vdW": [-0.2, 0.2, 10.6, 11.0, 11.3], "RPBE": [-0.24, 0.15, 11.2, 11.4, 11.6], "bonds_at_the_saddle": "Mo–I 3.27 Å", "log10_prefactor": 12.8}, {"step": "MoO2I2* → MoOI2* + O*", "note": "In DFT further bonds parted beyond its top.", "rev-vdW-DF2": [-0.68, 0.19, 10.5, 10.8, 11.1], "r²SCAN+rVV10": [-0.75, 0.18, 10.6, 11.0, 11.2], "optB88-vdW": [-0.67, 0.15, 10.9, 11.2, 11.4], "RPBE": [-0.84, 0.09, 11.6, 11.8, 11.9], "bonds_at_the_saddle": "Mo–O 2.37 Å", "log10_prefactor": 12.5}, {"step": "MoO2I2* → MoO2I2(g)", "rev-vdW-DF2": [7.06, 7.06, -56.3, -43.4, -34.3], "r²SCAN+rVV10": [7.81, 7.81, -64.3, -50.0, -39.9], "optB88-vdW": [6.9, 6.9, -54.6, -41.9, -33.0], "RPBE": [4.81, 4.81, -32.3, -23.5, -17.4], "log10_prefactor": 18.7}], "Si2H6*": [{"step": "Si2H6* → SiHSiH* + 4 H*, with no saddle by assumption", "values": "as above"}, {"step": "Si2H6* → Si2H6(g)", "rev-vdW-DF2": [2.76, 2.76, -13.0, -7.8, -4.2], "r²SCAN+rVV10": [3.17, 3.17, -17.4, -11.4, -7.3], "optB88-vdW": [2.53, 2.53, -10.5, -5.7, -2.4], "RPBE": [1.87, 1.87, -3.5, 0.1, 2.5], "log10_prefactor": 16.5}]}, "the_precursor_alone": {"about": "One dose and purge of the precursor on the clean face at 400 °C, in rev-vdW-DF2's simulation.", "gases_given_off_less_taken_up_per_nm2": {"MoO2I2(g)": -10, "MoOI3(g)": 5.5, "I2(g)": 2.0, "MoI4(g)": 0.052, "I(g)": 0.015}, "left_on_each_nm2": {"O*": 15}, "doubt": "For its gases to leave at 400 °C, the model's crowding has to weaken their binding: MoOI3's by at least 4.7 eV and I2's by at least 3.1 eV. On a real face they may stay, or react in another way.", "one_of_its_routes": "MoO2I2(g) → 1/3 Mo(s) + 2/3 MoOI3(g) + 4/3 O*", "steps": [{"step": "MoO2I2(g) → MoO2I2*", "values": "as above"}, {"step": "MoO2I2* → MoOI2* + O*", "times": "2/3", "values": "as above"}, {"step": "MoO2I2* → MoO2I* + I*, with no saddle by assumption", "times": "1/3", "values": "as above"}, {"step": "MoO2I* → MoO2* + I*", "times": "1/3", "values": "as above"}, {"step": "MoOI2* + I* → MoOI3*", "times": "2/3", "rev-vdW-DF2": [0.93, 0.96, 1.7, 3.5, 4.8], "r²SCAN+rVV10": [1.02, 1.04, 0.8, 2.8, 4.1], "optB88-vdW": [0.85, 0.9, 2.4, 4.0, 5.2], "RPBE": [1.04, 1.08, 0.5, 2.5, 3.9], "bonds_at_the_saddle": "Mo–I 3.24 Å", "log10_prefactor": 12.0}, {"step": "MoOI3* → MoOI3(g)", "times": "2/3", "rev-vdW-DF2": [7.51, 7.51, -59.8, -46.0, -36.4], "r²SCAN+rVV10": [8.11, 8.11, -66.3, -51.4, -40.9], "optB88-vdW": [7.34, 7.34, -58.0, -44.6, -35.1], "RPBE": [5.24, 5.24, -35.6, -26.1, -19.4], "log10_prefactor": 20.0}, {"step": "MoO2* → MoO* + O*", "times": "1/3", "values": "as above"}, {"step": "MoO* → Mo(s) + O*, as at a kink, with no saddle by assumption", "times": "1/3", "values": "as above"}]}, "by_thermodynamics": {"about": "Each reactant's most favourable overall reaction by itself or with the film, whatever its rate, among the calculated solids and this network's gases, by rev-vdW-DF2's free energy at 300 °C.", "MoO2I2": {"reaction": "Mo(s) + MoO2I2(g) → MoI2(s) + MoO2(s)", "electronic energy, and free energy at 200, 300 and 400 °C with each gas at 1 bar, in eV": {"rev-vdW-DF2": [-2.69, -1.48, -1.24, -1.01], "r²SCAN+rVV10": [-3.13, -1.92, -1.68, -1.45], "optB88-vdW": [-2.95, -1.74, -1.5, -1.27], "RPBE": [-0.73, 0.47, 0.71, 0.95]}, "agreement": "The functionals disagree on the sign at 300 °C, where they differ by up to 2.39 eV, or 186% of its mean size."}, "Si2H6": {"reaction": "6 Mo(s) + Si2H6(g) → 2 Mo3Si(s) + 3 H2(g)", "electronic energy, and free energy at 200, 300 and 400 °C with each gas at 1 bar, in eV": {"rev-vdW-DF2": [-2.99, -3.95, -4.12, -4.3], "r²SCAN+rVV10": [-3.22, -4.17, -4.35, -4.53], "optB88-vdW": [-2.51, -3.47, -3.64, -3.82], "RPBE": [-2.61, -3.56, -3.74, -3.92]}, "agreement": "The functionals agree on the sign at 300 °C, where they differ by up to 0.71 eV, or 18% of its mean size."}}, "decomposition_in_the_gas": {"method": "Single points in Gaussian bases in our DFT code, on PBE0-D3(BJ) structures, for the single steps that a search with the learned potential OrbMol-v2 found likeliest. Saddles have transition-state theory's rates, and bonds that break without one a ceiling, from rejoining at every collision. The rates are for 10 Pa of the vapour in 100 Pa of N2, and are forward ones alone, so less is lost where the products rejoin. Surfaces, chains and routes of several steps aren't counted, and can be far faster. Against 5 measured rates of silanes' and aluminium alkyls' eliminations at high pressure, the rates were off by a mean factor of 18.1 in ωB97M-V, 19.8 in PBE0-D3(BJ) and 86.0 in r²SCAN-D4. As free-energy barriers, in ωB97M-V, 8 differences between them of over 0.2 eV (0.68 on average) were 29% off, and 100% had the right sign. So ωB97M-V missed our pass mark (tenfold, with differences under 50% off and 85% right in sign). No transition metal's rate was checked, nor the slowing at low pressure. These rates aren't in the simulation.", "MoO2I2": {"fastest_at_400_°C": "MoO2I2 → MoO2I + I", "log10 of a ceiling on the calculated channels' forward rate per second at 200, 300 and 400 °C": {"ωB97M-V": [-12.8, -8.4, -5.3], "PBE0-D3(BJ)": [-15.4, -10.5, -7.0], "r²SCAN-D4": [-16.6, -11.4, -7.8], "ωB97M(2)": [-16.1, -11.0, -7.5], "CCSD(T)": [-15.3, -10.3, -6.9]}}, "Si2H6": {"fastest_at_400_°C": "Si2H6 → SiH4 + SiH2", "doubts": ["Some of these results are doubtful; see the notes after them."], "log10 of the calculated channels' forward rate per second at 200, 300 and 400 °C": {"ωB97M-V": [-7.6, -3.8, -1.2], "PBE0-D3(BJ)": [-9.8, -5.4, -2.5], "r²SCAN-D4": [-9.9, -5.5, -2.6], "ωB97M(2)": [-8.0, -4.1, -1.5], "CCSD(T)": [-8.0, -4.1, -1.5]}, "notes_on_the_results": {"doubts": ["This molecule is one of the check's. At 327 °C and high pressure, ωB97M-V's rate for single molecules is 25 times too fast."]}}}}, "simulated_growth": {"about": "Simulated every 25 °C. Growth is the metal's atoms a nm² in the last cycle, and counts from 0.15. It's unlimited, as in chemical vapour deposition, if it's over 30 or if a dose of the precursor by itself still deposits over a quarter as much after 200 to 1,900 s of it, on the shared steps, which lack any traps or routes that this cycle's add. That deposit may then still be changing, by tenfold or more. What one reactant deposits otherwise is named at about that share, and etching is a net loss of the metal. Such rates assume an endless supply of gas. Self-limited growth needn't be saturated, since the cycle may clear the residues that stop a reactant by itself. A window is where growth is self-limited, the metal's share of the deposit is within 9 at.% of the film's, the precursor doesn't go on depositing with its residues, and no foreign solid is named. One is named only if it's favoured at the end of every dose (in unlimited growth, of the precursor's), among the elements and the incomplete set of compounds, nearly all binary, that were calculated. The face also has to hold over one atom a nm² of each of its foreign elements, even if only in whole ligands, so a solid may be favoured within a window too. Of several, the one that gains most for each of its atoms is named, though another may be more stable. All four functionals put every checked deposition from a halide, a carbonyl or RuO4 too far uphill, by about half of its enthalpy's mean size, so a lack of growth, or etching, may be false even where they agree.", "doubt": "In the model all sites are alike, and each fragment and top has the best place that was found, so on this face every site can act as the step's edge, and the terraces have no paths of their own. MoO3 or SiO leaves as fast as its vapour pressure in the model allows at 550 to 650 °C in rev-vdW-DF2; 550 to 650 °C in optB88-vdW; 425 to 525 °C in RPBE. That rate is an upper bound, and the pressure can be several powers of ten off, so any etching, onset or end of growth there is unsure. In rev-vdW-DF2 MoO2I2's dose is over 10,000 times its vapour pressure at 50 to 75 °C, so it would probably just condense there. The model doesn't let it, so any growth there may be false. Near or below the simulated amounts of O*, DFT's layers rebuild the face or react, so their saturation is unsure, and a real face may go on reacting.", "rev-vdW-DF2": {"outcomes": {"50 to 225 °C": "no growth of Mo, with solid SiO2 favoured", "250 to 325 °C": "no growth of Mo, with solid SiO2 favoured; the precursor by itself deposits more if its residues can form MoO2", "350 to 550 °C": "no growth of Mo, with solid SiO2 favoured", "575 to 650 °C": "self-limited growth, with solid SiO2 favoured"}, "°C": [100, 150, 200, 250, 300, 350, 400], "Mo in a cycle": [0, 0, 0, 0, 0, 0, 0], "Mo from the precursor alone": [0, 0, 0.023, 0.027, 0, 0, 0], "the same if its residues can form solids": [0, 0, 0.024, 0.36, 1.1, 0.02, 0], "at_400_°C_where_the_cycles_give_no_growth": {"left_on_each_nm2": {"Si*": 16, "O*": 16}, "most_limiting_step": "The face is still slowly filling with O, of which the doses remove less than they bring."}}, "r²SCAN+rVV10": {"outcomes": {"50 to 650 °C": "no growth of Mo, with solid SiO2 favoured"}, "°C": [100, 150, 200, 250, 300, 350, 400], "Mo in a cycle": [0, 0, 0, 0, 0, 0, 0], "Mo from the precursor alone": [0, 0, 0, 0.029, 0, 0, 0], "still_changing_in_the_last_cycle": "175 °C", "at_400_°C_where_the_cycles_give_no_growth": {"left_on_each_nm2": {"O*": 17, "Si*": 16}, "most_limiting_step": "The face is still slowly filling with O, of which the doses remove less than they bring."}}, "optB88-vdW": {"outcomes": {"50 to 225 °C": "no growth of Mo, with solid SiO2 favoured", "250 to 350 °C": "no growth of Mo, with solid SiO2 favoured; the precursor by itself deposits more if its residues can form MoO2", "375 to 575 °C": "no growth of Mo, with solid SiO2 favoured", "600 to 650 °C": "self-limited growth, with solid SiO2 favoured"}, "°C": [100, 150, 200, 250, 300, 350, 400], "Mo in a cycle": [0, 0, 0, 0, 0, 0, 0], "Mo from the precursor alone": [0, 0, 0.028, 0.027, 0, 0, 0], "the same if its residues can form solids": [0, 0.035, 0.023, 0.29, 1.1, 0.74, 0.0093], "at_400_°C_where_the_cycles_give_no_growth": {"left_on_each_nm2": {"O*": 17, "Si*": 16}, "most_limiting_step": "The face is still slowly filling with O, of which the doses remove less than they bring."}}, "RPBE": {"outcomes": {"50 to 425 °C": "no growth of Mo, with solid SiO2 favoured", "450 to 500 °C": "self-limited growth, with solid SiO2 favoured", "525 to 550 °C": "self-limited growth", "575 to 650 °C": "the equations couldn't be integrated"}, "°C": [100, 150, 200, 250, 300, 350, 400], "Mo in a cycle": [0, 0, 0, 0, 0, 0, 0.0062], "Mo from the precursor alone": [0, 0, 0, 0, 0, 0, -0.0052], "at_400_°C_where_the_cycles_give_no_growth": {"left_on_each_nm2": {"Si*": 16, "MoO3*": 3.4, "O*": 2.6}, "most_limiting_step": "SiO* → SiO(g), in the dose and purge of Si2H6. Its barrier on the bare face is 3.88 eV. Made ten times faster both ways, it raises the growth a few cycles later from 0.0062 to 0.19, the most of 13 tried that pile up no residue. Over the last 20 of 200 more cycles the mean growth is 0.19 with that haste, and 0.0062 without. The gas's vapour pressure may be what limits it."}}, "rev-vdW-DF2, if every adsorbate crowds every other": {"50 to 125 °C": "no growth of Mo, with solid MoO2 favoured", "150 to 225 °C": "no growth of Mo, with solid SiO2 favoured", "250 to 275 °C": "no growth of Mo, with solid SiO2 favoured; the precursor by itself deposits more if its residues can form MoO2", "300 to 325 °C": "no growth of Mo, with solid MoO2 favoured; the precursor by itself deposits more if its residues can form MoO2", "350 to 650 °C": "no growth of Mo, with solid MoO2 favoured"}, "rev-vdW-DF2, if a metal atom can join or leave the film with one halogen, as at a kink": {"50 to 225 °C": "no growth of Mo, with solid SiO2 favoured", "250 to 325 °C": "no growth of Mo, with solid SiO2 favoured; the precursor by itself deposits more if its residues can form MoO2", "350 to 550 °C": "no growth of Mo, with solid SiO2 favoured", "575 to 650 °C": "self-limited growth, with solid SiO2 favoured"}}, "one_simulated_cycle": {"about": "Cycle 10 of rev-vdW-DF2's simulation at 575 °C, on each nm². Only the largest amounts are given.", "doses": [{"dose": "MoO2I2", "gases_given_off_less_taken_up": {"MoO2I2(g)": -0.27, "I(g)": 0.23, "SiO(g)": 0.15, "SiI2(g)": 0.082, "MoOI2(g)": 0.052, "I2(g)": 0.014}, "left_after_its_purge": {"Si*": 16, "O*": 16, "SiO*": 0.13}}, {"dose": "Si2H6", "gases_given_off_less_taken_up": {"H2(g)": 0.84, "SiO(g)": 0.32, "Si2H6(g)": -0.28}, "left_after_its_purge": {"Si*": 16, "O*": 15}}]}, "simulated_window_up_to_400_°C": {"rev-vdW-DF2": "none", "r²SCAN+rVV10": "none", "optB88-vdW": "none", "RPBE": "none", "agreement": "No functional has one.", "rev-vdW-DF2, if every adsorbate crowds every other": "none", "rev-vdW-DF2, if the steps whose tops weren't found have no barrier": "none", "rev-vdW-DF2, if a metal atom can join or leave the film with one halogen, as at a kink": "none"}}